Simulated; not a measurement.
{"formula": "Sc4Ir3Al", "space_group": "P4/mmm", "property": "Mössbauer parameters", "of": {"nucleus": "193Ir"}, "method": {"name": "r²SCAN", "program": "our DFT code", "known_error": "In our tests its isomer shifts missed 7 measured ones by 0.12 mm/s on average, of a range of 2.5, but none was in an alloy."}, "notes": ["The parameters are for atoms at rest. They are calculated with harder PAW data than usual. Velocities are for the γ ray of 73 keV. The splitting has the sign of eQVzz, for the ground level's tabulated quadrupole moment Q of +751 mb (Stone, IAEA, INDC(NDS)-0833, 2021). A site's number counts its element's sites in the structure's order.", "The hyperfine field rests on the calculated magnetic order, leaves out its orbital and dipolar parts, which can be as large, and isn't given as a value. It has hardly been tested at this nucleus, and may be several times off.", "The isomer shift is against Ir metal, from the density at the nucleus by a straight line that is fitted to the measured shifts of 7 sites. So few sites make the known error itself unsure, and five of them are complex ions, which we calculated in salts of our own choice. We have compared this nucleus's splitting with measurement in only one oxide, where they agreed.", "Spin–orbit coupling is left out, which can move the gradients at and beside Ir. In our tests it moved some heavy elements' by next to nothing, and Bi's in Bi₂Se₃ by over half.", "In our repeats, our DFT code's and VASP's largest splittings of this nucleus differed by over a quarter in 8 of 34 crystals."], "caution": "Some of these results are doubtful; see the notes after them.", "values": {"sites": {"Ir1": {"isomer_shift_mm_per_s": 1.05, "contact_hyperfine_field_T": null}, "Ir2": {"isomer_shift_mm_per_s": 1.35, "contact_hyperfine_field_T": null}, "Ir3": {"isomer_shift_mm_per_s": 1.46, "contact_hyperfine_field_T": null}}, "mean_isomer_shift_mm_per_s": 1.29}, "structure": {"cell": {"a": 4.605, "c": 6.457}, "sites": [["Sc", "4i", 0, 0.5, 0.2435], ["Ir", "1a", 0, 0, 0], ["Ir", "1b", 0, 0, 0.5], ["Ir", "1c", 0.5, 0.5, 0], ["Al", "1d", 0.5, 0.5, 0.5]], "relaxed_in": "r²SCAN", "starting_structure": "a calculated one from the Alexandria database"}, "ground_state": {"method": "r²SCAN", "program": "our DFT code", "energy_above_hull_meV_per_atom": 60, "magnetic_order": "ferromagnetic", "kind_of_order_is_decided_in_this_method": false}, "notes_on_the_results": {"notes": ["The run for the nuclei lost most of the crystal's weak moments, so its values aren't those of the magnetic state.", "At Ir1, a coarser mesh of k-points changes the quadrupole splitting by 0.07 mm/s.", "At Ir1 the calculation gives a contact hyperfine field of +0.1 T, counted as positive along the crystal's net spin moment.", "At Ir2 the calculation gives a contact hyperfine field of zero.", "At Ir3 the calculation gives a contact hyperfine field of +0.1 T, counted as positive along the crystal's net spin moment.", "By Löwdin's projections, Ir1's d orbitals hold 8.12 electrons, and dxy + dx²−y² − (dxz + dyz)/2 − dz² is +0.01, with z along the axis of Vzz; Ir2's d orbitals hold 8.04 electrons, and dxy + dx²−y² − (dxz + dyz)/2 − dz² is +0.03, with z along the axis of Vzz; Ir3's d orbitals hold 8.06 electrons, and dxy + dx²−y² − (dxz + dyz)/2 − dz² is +0.04, with z along the axis of Vzz. These counts move charge from anions to cations, so they compare only between sites with like neighbours, and to about 0.03 electron. A positive imbalance makes Vzz more positive, but uneven p orbitals, which aren't counted, often outweigh it.", "The remaining notes are on the crystal's structure and ground state.", "The magnetic order is undecided, since the lowest states are too close to rank with confidence. DFT often gives a metal weak moments that the real one lacks, so this one's may not be real."]}, "run_times": {"this_property": ["Our DFT code, r²SCAN single point with electric field gradients, 2 runs (8 atoms, spin-polarised, 800 eV cutoff): 2.8 min (1,372 k-points) and 5.2 min (2,916 k-points) on 16 vCPUs (Intel Xeon).", "Our DFT code, r²SCAN single point (8 atoms, 640 k-points, spin-polarised): 52 s on 4 vCPUs (AMD EPYC).", "Together these used 2.2 vCPU-hours."]}}